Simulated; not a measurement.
{"formula": "SrMo6S8", "space_group": "R-3", "property": "relaxed structure and formation energy", "method": {"name": "r²SCAN", "program": "dft", "known_error": "On compounds other than oxides and halides in our tests, it missed measured formation enthalpies by 0.06 eV per atom and volumes by 1.6% on average. Its competing phases and elements may have used one too. Put on one zero, their energies agreed within 0.13 meV per atom in nine of ten, but about one magnetic run in fifty ended in another state."}, "notes": ["A learned potential took the relaxation's first steps, and DFT finished it. No distortion of lower symmetry was looked for, except any that an order of spins or orbitals brings, so the crystal may be unstable against one.", "The hull is built from a list of measured and predicted phases of these elements, in the same method. Most of those were relaxed by a learned potential and then loosely by DFT, which in a few left the potential's cell as it was.", "In our tests the cohesive energies of 22 transition metals missed by 0.4 eV per atom on average, and a compound carries its elements' errors in proportion.", "The states at the Fermi level are averaged over about 0.1 eV.", "A label such as S1 counts that element's sites, in the structure's order.", "The formation energy is relative to fcc Sr (ferromagnetic in r²SCAN, unlike the real metal; the moments lower that metal by about 8 meV per Sr atom), bcc Mo and orthorhombic S₈."], "caution": "Some of these results are doubtful; see the notes after them.", "values": {"formation_energy_eV_per_atom": -1.053, "energy_above_hull_meV_per_atom": 0, "cohesive_energy_eV_per_atom": 5.0, "band_gap_eV": 0.0, "states_at_fermi_level_per_eV_per_atom": 0.36, "unenhanced_sommerfeld_coefficient_mJ_per_K2_per_mol_of_atoms": 0.86, "density_g_per_cm3": 5.25, "volume_Å3_per_atom": 19.41, "magnetic_order": "ferromagnetic", "kind_of_order_is_decided_in_this_method": false, "net_moment_μB_per_formula_unit": 1.77, "dimensions_of_bonding": 3, "is_polar": false, "nearest_neighbours_Å": {"Mo–S": 2.39, "Sr–S": 2.87}, "neighbours": {"Sr": "8 S (2 at 2.87 and 6 at 3.18 Å) [SrS₈ cube]", "Mo": "5 S at 2.39 to 2.63 Å and 4 Mo (2 at 2.65 and 2 at 2.68 Å)", "S1": "3 Mo at 2.39 Å and 1 Sr at 2.87 Å", "S2": "4 Mo at 2.45 to 2.63 Å and 1 Sr at 3.18 Å"}, "lowest_mixture_of_other_formulas": [{"formula": "MoS2", "space_group": "P6_3/mmc", "share_of_atoms": 0.7, "formation_energy_eV_per_atom": -0.977, "structure_is_from": "the Materials Project"}, {"formula": "Mo", "share_of_atoms": 0.167}, {"formula": "SrS", "space_group": "Fm-3m", "share_of_atoms": 0.133, "formation_energy_eV_per_atom": -2.464, "structure_is_from": "the Materials Project"}], "energy_above_that_mixture_meV_per_atom": -40}, "measured": ["Measured at an unlisted temperature: a = 9.204 Å and c = 11.539 Å (Berichte der Kernforschungsanlage Juelich, page 1, 1984; COD 7222908). The relaxed volume is 3.2% larger. In the measured cell, the relaxed fractional coordinates put every atom within 0.04 Å of its measured place.", "Measured: volume 18.81 Å³/atom (diffraction).", "Measured: volume 18.84 Å³/atom (diffraction)."], "structure": {"cell": {"a": 9.314, "c": 11.624}, "sites": [["Sr", "3a", 0, 0, 0], ["Mo", "18f", 0.0134, 0.1704, 0.4053], ["S", "6c", 0, 0, 0.2467], ["S", "18f", 0.0115, 0.3768, 0.2517]], "relaxed_in": "r²SCAN", "before_relaxation": {"source": "a measured one from the Crystallography Open Database", "space_group": "R-3", "cell": {"a": 9.204, "c": 11.539}, "sites": [["Sr", "3a", 0, 0, 0], ["Mo", "18f", 0.0146, 0.1743, 0.4033], ["S", "6c", 0, 0, 0.247], ["S", "18f", 0.01, 0.3771, 0.249]]}}, "notes_on_the_results": {"notes": ["Through its 8 S, Sr shares edges with 6 Mo, and corners with 18 Mo. Through its 5 S, Mo shares edges with 1 Sr and 5 Mo, and corners with 3 Sr and 4 Mo (Mo–S–Mo 126 to 137°).", "Another structure of this formula, one from the Materials Project in space group P-1, lies 2 meV per atom below the crystal, which counts as a tie, and has nearly the same volume.", "The relaxed crystal is itself among the listed phases, one from the Materials Project, and the Materials Project or the COD lists a sample in its space group.", "The magnetic order is undecided, since a rougher run with opposed spins, which are slight within the atomic spheres, ended near or below parallel spins and wasn't followed up. DFT often gives a metal weak moments that the real one lacks, so this one's may not be real.", "Its Fermi level lies about 0.4 eV below a gap of about 1.2 eV, with 2 holes between them for every 15 atoms."]}, "run_times": {"relaxation_and_ground_state": ["r²SCAN single point, 2 runs (15 atoms): 11 s (175 k-points, light settings) and 12 s (32 k-points, spin-polarised) on 4 vCPUs (Intel Xeon).", "r²SCAN single point, 13 runs: from 10 s to 76 s (both of those: 15 atoms, 175 k-points, spin-polarised, light settings) on 16 vCPUs, summing to 5.7 min.", "r²SCAN relaxation (15 atoms, 128 k-points, spin-polarised, 6 steps): 19 s on 16 vCPUs (AMD EPYC).", "r²SCAN single point with band energies, 3 runs (15 atoms, 324 k-points, spin-polarised): from 17 s (bands at 31 k-points) to 33 s (bands at 15 k-points) on 16 vCPUs, summing to 81 s.", "Together these used 2.0 vCPU-hours."]}}